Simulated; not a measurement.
{"formula": "ZrNi", "space_group": "Cmcm", "property": "phonon-limited electrical resistivity", "method": {"name": "Harmonic phonons and their coupling to the electrons by linear response in r²SCAN, without spin–orbit coupling, and then the Boltzmann equation, whose result our own script scales to the converged plasma energy", "program": "dft", "known_error": "In our tests it gave 0.35 to 1.6 times the measured resistivities of 37 compounds, and typically 0.85 times."}, "notes": ["The mesh of phonons stands for a supercell 23 Å wide. The electrons' smearing of 0.4 eV, with which the phonons were calculated, can hide a weak charge-density wave. For the sums over the Fermi surface, the phonons and their coupling were interpolated onto a much denser mesh.", "The resistivity that is given without an axis is the inverse of the conductivity's mean over directions, the mean free path is a mean too, and the plasma energy a root mean square."], "caution": "Some of these results are doubtful; see the notes after them.", "values": {"resistivity_300K_microohm_cm": 25, "resistivity_by_axis_300K_microohm_cm": {"a": 20, "b": 28, "c": 29}, "resistivity_rise_300K_percent_per_K": 0.36, "resistivity_77K_microohm_cm": 4.2, "resistivity_of_8nm_wire_along_best_of_three_axes_300K_microohm_cm": 31, "current_weighted_mean_free_path_300K_nm": 7.2, "drude_lifetime_300K_fs": 14, "electronic_thermal_conductivity_by_wiedemann_franz_300K_W_per_m_K": 30, "plasma_energy_eV": 3.7, "plasma_energy_by_axis_eV": {"a": 4.2, "b": 3.5, "c": 3.3}, "root_mean_square_fermi_speed_1e6_m_per_s": 0.43, "states_of_both_spins_at_fermi_level_per_eV_per_atom": 0.47, "electron_phonon_coupling_lambda": null, "transport_electron_phonon_coupling": 0.3, "phonon_energy_below_which_half_of_the_transport_coupling_lies_meV": 16, "phonon_energy_below_which_half_of_the_resistivity_at_77K_lies_meV": 12}, "measured": ["Measured on Ni50Zr50 (amorphous): resistivity 184 μΩ cm (metallic glass)."], "structure": {"cell": {"a": 3.266, "b": 10.023, "c": 4.043}, "sites": [["Zr", "4c", 0, 0.1381, 0.25], ["Ni", "4c", 0, 0.4169, 0.25]], "relaxed_in": "r²SCAN", "starting_structure": "a measured one from the Crystallography Open Database"}, "ground_state": {"method": "r²SCAN", "program": "dft", "energy_above_hull_meV_per_atom": 0, "magnetic_order": "none"}, "notes_on_the_results": {"notes": ["Those differ slightly, which adds to the error of any difference between the runs, and can by itself fail a check.", "In μΩ cm, the resistivity is 1207 times the transport coupling, λ_tr, over the square of the plasma energy in eV, times 0.96 for how fully 300 K excites the phonons, and times 0.98 for the rest: the current favours the states that scatter least, and the bands change within kT of the Fermi level. The rise with temperature and the value at 77 K are by Ziman's formula, which at 77 K lay 10 to 80% above the full Boltzmann equation in our tests.", "The wire is a square one along a, the best of three directions at right angles, whose walls scatter every electron diffusely. Wires in other directions may differ: in our two tests on cubic metals, they gave up to 7% more in NiAl, and about twice as much in ReO₃.", "The mean free path isn't scaled to the converged plasma energy, and its convergence with the mesh for the Fermi surface wasn't checked. With an eighth of the points on the mesh for the Fermi surface, the resistivity comes out within 1%, and the wire's differs by 1%. The full mesh's density of states is within 3% of the converged one. There were 5 runs, in which the phonons' mesh, the k-points and the Fermi surface's mesh stood for supercells of the following widths. At 12, 36 and 97 Å, some phonons came out imaginary between the calculated wavevectors. At 14, 28 and 112 Å, the same happened. At 16, 32 and 97 Å, some phonons came out imaginary between the calculated wavevectors, and λ was 0.30. At 19, 37 and 111 Å, λ was 0.30. The run at 23, 46 and 92 Å gave this result. Since another run had very soft or imaginary phonons, the crystal may be nearly unstable, and the result is rougher than usual.", "λ comes out at 0.31, but isn't among the values, since it isn't shown to be converged with the meshes.", "The calculation of its superconductivity also tried meshes that this one didn't, and came to no settled result. Its phonons are all real on one set of meshes, but weren't settled on earlier ones, and no wider mesh has confirmed them."]}, "run_times": {"this_property": ["r²SCAN single point (4 atoms, 144 k-points): 3 s on 4 vCPUs (AMD EPYC 9R45).", "r²SCAN relaxation, 2 runs (4 atoms): 6 s (576 k-points, 4 steps) and 24 s (3,300 k-points, 6 steps) on 4 vCPUs (AMD EPYC 9R45).", "r²SCAN DFPT electron–phonon coupling with its ground state, Boltzmann resistivity and Eliashberg equations, stopped early after an imaginary phonon, 2 runs (4 atoms, 36-point q-mesh): 14 min (288 k-points) and 26 min (972 k-points) on 60 vCPUs (AMD EPYC).", "r²SCAN DFPT electron–phonon coupling with its ground state, Boltzmann resistivity and Eliashberg equations, 2 runs (4 atoms): 28 min (384 k-points, 48-point q-mesh, 10,368-point fine k- and q-mesh) and 1.7 h (576 k-points, 72-point q-mesh, 15,552-point fine k- and q-mesh) on 60 vCPUs.", "r²SCAN DFPT electron–phonon coupling with its ground state, Boltzmann resistivity and Eliashberg equations (4 atoms, 1,152 k-points, 144-point q-mesh, 9,216-point fine k- and q-mesh): 13 min on 60 vCPUs (Intel Xeon).", "Together these used 181 vCPU-hours."]}}